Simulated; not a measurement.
{"material": "amorphous Ta₂O₅", "defect": "As in place of Ta", "method": "These results are calculated by density functional theory, in the hybrid HSE06 unless a key names another functional. The film is modelled by 6 periodic cells, with no surface, which were chosen from 8 for a low energy and a wide gap. First the learned potential PET-MAD-S 1.6 quenched them from the melt at about 70 K/ps, with springs to keep hot anions from pairing. r²SCAN then aged each by keeping whichever of over 100 local disturbances lowered it, and r²SCAN+rVV10 relaxed it to zero stress. Plain r²SCAN then relaxed its atoms once more. Each site is a random Ta atom of a cell. The film only relaxes about the defect, and isn't melted or annealed with it, so an impurity that was there during growth may be bonded otherwise. Our plane-wave PAW DFT code relaxed each charge at fixed volume and spin, first in r²SCAN (500 eV) from distorted starts and from the neighbouring charges' structures, and then in HSE06 (450 eV) from the best of those, at Γ. Spin–orbit coupling and zero-point motion are left out. Charged cells have Kumagai and Oba's correction, and vertical levels that of Gake et al., both in our own code, with the film's dielectric constants from perturbation theory in r²SCAN, at Γ in one to three of its cells.", "known_error": "In our tests, mostly on vacancies, H and main-group guests in oxides and nitrides, a site's thermodynamic level in HSE06 moved by 0.05 eV in VASP at the same structures (root mean square), by 0.2 in a cell four times as large, and by 0.2 with 60% more starts, which moved a mean of six sites by 0.1. Most hardly moved, and a few by 1 eV or more. Those starts moved HSE06's vertical levels by 0.4 eV, and formation energies in both HSE06 and r²SCAN by 0.2, apart from two sites in Si₃N₄. Where we compared them, HSE06's gaps of such cells lay from about 1.5 eV under measured ones (SiO₂ and AlN) to about 1 over (Nb₂O₅), so whether a level near an edge is in a real film's gap isn't settled.", "check_against_measurements": "In HSE06, eleven vertical levels in amorphous oxides were 0.9 eV from measured absorption, photoemission and detrapping energies (root mean square), which misses our bar of 0.6, though an absorption also has the attraction that these leave out. The error in a change was 1.2 eV, against 2.1 for predicting none. HSE06's thermodynamic levels in two silicate glasses failed against redox potentials in melts: under 80% of pairs were in order, and changes were worse than predicting none. A melt compensates each charge and these cells don't, and the errors follow the defect's charge, by about 1 eV for each unit.", "definitions": "A level is the Fermi level at which two relaxed charges are equal in energy, whatever barrier lies between them. A vertical level keeps the atoms of its first charge, and has no attraction between electron and hole. Each method's edges are its own highest filled and lowest empty levels of the same cell with nothing added. They can be tail states, and they and the film's own traps can lie on the miscoordinated atoms that a fast quench leaves. U is the level at which a charge gains an electron less that at which it loses one. It is given only at sites where every carrier is on or beside the defect, and the spin on the As changes in both steps with no bond between anions made or broken, so its mean needn't be the difference of the mean levels. A carrier counts as spread if under about half of it lies in a sphere of 15 atoms' volume. So small a cell can't hold a shallow, hydrogen-like state. A state with no unpaired electron is spin-restricted. Each method has its own state of each charge, which is the lowest that it found, except that one with a spread carrier has to be 0.7 eV lower to count, and one with a carrier trapped elsewhere 0.5 eV. Charges that weren't tried can be lower, as the film itself can trap further carriers. A bond is any contact within 0.45 Å of the covalent radii's sum that no third atom bridges at over 80°. Formation energies have the Fermi level at the method's own valence edge, and exchange atoms with black As and bcc Ta. They leave out what the glass itself gained, where undoing the defect shows a gain. If the As held all the change, its formal valence would be the charge plus 5. An atom's spin or share is that in its Voronoi cell.", "charges_tried": ["+1", "0", "−1", "−2"], "site": "3 of 6", "place_angstrom": [4.91, 7.6, 0.51], "bonds_of_the_Ta_that_was_there_in_r2scan": "O at 1.87, O at 1.88, O at 1.95, O at 2.03, O at 2.05, O at 2.15 Å", "the_host_cells_atoms_by_number_of_bonds_in_r2scan": {"O": {"2": 53, "3": 22}, "Ta": {"5": 11, "6": 16, "7": 3}}, "structure_before_relaxing_made_from_the_r2scan_host": {"lattice_angstrom": [[11.624, -0.407, 0.183], [-0.397, 11.579, -0.076], [0.184, -0.077, 10.814]], "positions_angstrom": {"O1": [2.91, 5.74, 5.23], "O2": [9.47, 3.87, 9.41], "O3": [9.46, 6.57, 5.04], "O4": [4.05, 11.35, 11.11], "O5": [1.87, 8.79, 4.01], "O6": [4.8, 4.68, 3.79], "O7": [8.58, 9.22, 6.25], "O8": [9.9, 10.97, 2.96], "O9": [0.18, 5.49, 5.6], "O10": [2.19, 9.93, 1.69], "O11": [-0.23, 8.32, 6.18], "O12": [9.39, 3.57, 1.46], "O13": [-0.16, 4.14, 3.32], "O14": [2.23, 11.22, 5.72], "O15": [3.24, 1.93, 1.43], "O16": [4.48, 6.99, 6.96], "O17": [4.44, 8.81, 9.88], "O18": [5.48, 8.97, 5.09], "O19": [1.56, 3.87, 1.14], "O20": [4.92, 6.21, 9.63], "O21": [5.24, 0.93, 8.6], "O22": [9.74, 9.31, 0.92], "O23": [8.48, 1.84, 3.33], "O24": [10.16, 2.31, 7.24], "O25": [7.59, 8.34, 3.46], "O26": [4.18, 1.59, 3.75], "O27": [10.09, -0.37, 7.92], "O28": [4.41, 3.44, 9.27], "O29": [1.49, 6.33, 2.96], "O30": [11.2, 1.51, 1.53], "O31": [-0.09, 6.08, 8.19], "O32": [5.13, 4.33, 6.66], "O33": [-0.27, 8.4, 2.58], "O34": [5.94, 2.55, 2.35], "O35": [7.23, 10.84, 2.43], "O36": [6.73, 3.68, 8.77], "O37": [1.76, 13.21, -1.05], "O38": [2.32, 7.27, 9.05], "O39": [6.88, 7.98, 7.79], "O40": [6.9, 8.16, 10.64], "O41": [7.65, 4.67, 3.51], "O42": [7.25, 4.02, 0.59], "O43": [9.58, 0.05, 10.85], "O44": [4.47, 10.83, 3.06], "O45": [11.07, 4.9, 0.4], "O46": [9.02, 6.4, 2.07], "O47": [0.69, 7.58, 11.17], "O48": [9.08, 4.74, 6.98], "O49": [2.39, 8.75, 6.8], "O50": [6.99, 10.84, 4.9], "O51": [8.37, 1.56, 9.04], "O52": [4.29, 4.05, 0.85], "O53": [3.9, 2.04, 6.41], "O54": [9.53, 7.35, 7.84], "O55": [-0.35, 10.74, 5.89], "O56": [5.95, 5.96, 11.87], "O57": [0.88, 0.93, 7.91], "O58": [3.18, -1.08, 8.9], "O59": [7.08, 11.04, 7.51], "O60": [3.07, 7.34, 1.13], "O61": [5.25, 8.53, 2.11], "O62": [0.72, -0.31, 0.19], "O63": [7.61, 5.75, 9.79], "O64": [0.04, 9.92, 8.49], "O65": [0.96, 2.04, 5.49], "O66": [4.92, 9.73, 7.63], "O67": [6.52, 6.42, 5.03], "O68": [2.02, 0.41, 3.39], "O69": [6.92, -0.78, 10.13], "O70": [1.96, 4.55, 9.61], "O71": [7.03, 2.34, 6.74], "O72": [9.84, 0.5, 5.37], "O73": [8.9, 9.35, 9.11], "O74": [9.72, 6.78, 10.38], "O75": [2.49, 3.43, 3.85], "Ta76": [10.29, 7.63, 1.27], "Ta77": [10.3, 11.22, 1.13], "Ta78": [0.98, 6.12, 9.67], "Ta79": [8.75, 0.09, 3.91], "Ta80": [5.81, 4.73, 10.26], "Ta81": [4.82, 5.68, 5.52], "Ta82": [10.14, 9.24, 7.38], "Ta83": [10.43, 6.03, 6.7], "Ta84": [1.26, 9.54, 5.57], "Ta85": [11.37, 3.35, 1.74], "Ta86": [1.44, 5.05, 4.26], "Ta87": [9.15, 4.9, 10.83], "Ta88": [5.32, 2.56, 7.62], "Ta89": [5.12, -0.74, 9.55], "Ta90": [1.64, 8.18, 2.1], "Ta91": [2.95, 3.08, 10.59], "Ta92": [7.98, 7.63, 9.27], "Ta93": [6.03, 9.7, 3.36], "Ta94": [8.53, -0.27, 9.2], "Ta95": [7.65, 3.27, 2.39], "Ta96": [1.54, -0.26, 9.19], "Ta97": [6.67, 9.5, 6.53], "Ta98": [4.18, 3.25, 2.73], "Ta99": [2.67, 1.37, 5.02], "Ta100": [3.47, 0.06, 2.2], "Ta101": [11.16, 0.83, 6.7], "Ta102": [8.04, 6.6, 3.88], "Ta103": [8.47, 3.08, 7.84], "Ta104": [3.69, 8.22, 8.07], "As105": [4.91, 7.6, 0.51]}}, "gap_in_hse06_ev": 4.79, "gap_in_r2scan_ev": 3.71, "levels": [{"charges": "+1/0", "above_valence_edge_in_hse06_ev": 1.24, "below_conduction_edge_in_hse06_ev": 3.56, "above_valence_edge_in_r2scan_ev": 0.5, "notes_on_hse06": ["Here the spin changes on the atoms beside the As, and hardly on the As itself."]}, {"charges": "0/−1", "above_valence_edge_in_hse06_ev": 4.2, "below_conduction_edge_in_hse06_ev": 0.59, "above_valence_edge_in_r2scan_ev": 3.25}, {"charges": "−1/−2", "above_valence_edge_in_hse06_ev": 2.69, "below_conduction_edge_in_hse06_ev": 2.1, "above_valence_edge_in_r2scan_ev": 1.96}, {"charges": "0/−2", "above_valence_edge_in_hse06_ev": 3.45, "below_conduction_edge_in_hse06_ev": 1.35, "above_valence_edge_in_r2scan_ev": 2.61}], "vertical_levels": [{"from_charge": "+1", "to_charge": "0", "above_valence_edge_in_hse06_ev": 3.22, "below_conduction_edge_in_hse06_ev": 1.58}, {"from_charge": "0", "to_charge": "+1", "above_valence_edge_in_hse06_ev": -0.27, "below_conduction_edge_in_hse06_ev": 5.06, "notes_on_hse06": ["Here it lies within the valence band."]}, {"from_charge": "−1", "to_charge": "0", "above_valence_edge_in_hse06_ev": 1.91, "below_conduction_edge_in_hse06_ev": 2.88}, {"from_charge": "−1", "to_charge": "−2", "above_valence_edge_in_hse06_ev": 4.08, "below_conduction_edge_in_hse06_ev": 0.71}, {"from_charge": "−2", "to_charge": "−1", "above_valence_edge_in_hse06_ev": 1.41, "below_conduction_edge_in_hse06_ev": 3.38}], "u_by_charge_in_hse06_ev": {"−1": -1.51}, "states_in_hse06": [{"charge": "+1", "unpaired_electrons": 1, "carriers": "on or beside the defect", "lowest_of_the_charges_tried_at_fermi_levels": "below 1.24 eV", "formation_energy_in_r2scan_ev": 6.21, "correction_included_in_hse06_ev": -0.03, "bonds_of_the_added_As": "O at 1.66, O at 1.66, O at 1.68, O at 1.71 Å", "atoms_with_most_spin": [{"atom": "O40", "spin": 0.91, "from_the_added_atom_angstrom": 2.8, "bonds": "Ta at 1.94 Å"}], "other_minima": [{"uncorrected_energy_over_this_in_hse06_ev": 0.15, "unpaired_electrons": 1}, {"uncorrected_energy_over_this_in_hse06_ev": 0.41, "unpaired_electrons": 1}], "unpaired_electrons_tried_in_either_method": [1], "starts": {"HSE06": 4, "r²SCAN": 9}, "largest_force_ev_per_angstrom": 0.041, "relaxed_positions_of_atoms_that_moved_over_0.15_angstrom": {"O5": [1.89, 8.7, 4.17], "O6": [4.82, 4.72, 3.64], "O16": [4.49, 6.98, 6.72], "O17": [4.53, 8.59, 10.16], "O20": [4.8, 6.13, 9.13], "O40": [7.36, 8.25, 10.81], "O42": [7.13, 4.29, 0.7], "O49": [2.51, 8.64, 7.0], "O56": [5.7, 6.33, 11.54], "O60": [3.02, 7.29, 1.3], "O66": [4.91, 9.5, 7.91], "Ta80": [5.69, 4.86, 10.1], "Ta84": [1.4, 9.44, 5.8], "Ta90": [1.55, 8.23, 2.3], "Ta92": [8.12, 7.57, 9.15], "Ta104": [3.91, 7.84, 8.22], "As105": [4.55, 7.76, 0.78]}}, {"charge": "0", "unpaired_electrons": 0, "lowest_of_the_charges_tried_at_fermi_levels": "above 1.24 eV and below 3.45 eV", "formation_energy_in_r2scan_ev": 6.71, "bonds_of_the_added_As": "O at 1.68, O at 1.68, O at 1.74, O at 1.82, O at 1.91 Å", "unpaired_electrons_tried_in_either_method": [0], "starts": {"HSE06": 1, "r²SCAN": 10}, "largest_force_ev_per_angstrom": 0.038, "relaxed_positions_of_atoms_that_moved_over_0.15_angstrom": {"O1": [2.9, 5.58, 5.25], "O5": [1.94, 8.71, 4.11], "O6": [4.78, 4.72, 3.62], "O16": [4.51, 6.99, 6.68], "O17": [4.45, 8.66, 10.07], "O20": [4.86, 6.17, 9.1], "O22": [9.89, 9.27, 0.94], "O28": [4.36, 3.47, 9.14], "O32": [5.22, 4.28, 6.52], "O42": [7.13, 4.27, 0.65], "O49": [2.52, 8.67, 6.94], "O56": [5.63, 6.18, 11.57], "O60": [3.28, 7.53, 1.28], "O61": [5.39, 8.66, 2.0], "O66": [4.9, 9.56, 7.82], "Ta80": [5.7, 4.86, 10.05], "Ta81": [4.83, 5.6, 5.38], "Ta84": [1.4, 9.44, 5.72], "Ta104": [3.92, 7.88, 8.16], "As105": [4.93, 7.85, 0.6]}}, {"charge": "−1", "unpaired_electrons": 1, "carriers": "on or beside the defect", "formation_energy_in_r2scan_ev": 9.97, "correction_included_in_hse06_ev": 0.12, "bonds_of_the_added_As": "O at 1.71, O at 1.72, O at 1.83, O at 2.14, O at 2.29 Å", "atoms_with_most_spin": [{"atom": "As105", "spin": 0.34}, {"atom": "O17", "spin": 0.15, "from_the_added_atom_angstrom": 2.3, "bonds": "Ta at 1.97, Ta at 2.00, As at 2.29 Å"}, {"atom": "O60", "spin": 0.1, "from_the_added_atom_angstrom": 1.8, "bonds": "As at 1.83, Ta at 1.92 Å"}], "unpaired_electrons_tried_in_either_method": [1], "starts": {"HSE06": 1, "r²SCAN": 11}, "largest_force_ev_per_angstrom": 0.042, "relaxed_positions_of_atoms_that_moved_over_0.15_angstrom": {"O1": [2.91, 5.59, 5.26], "O5": [1.91, 8.72, 4.15], "O6": [4.77, 4.71, 3.64], "O16": [4.58, 6.97, 6.73], "O20": [4.87, 6.21, 9.24], "O25": [7.73, 8.4, 3.53], "O32": [5.22, 4.28, 6.53], "O42": [7.19, 4.17, 0.62], "O49": [2.51, 8.69, 6.96], "O56": [5.78, 6.05, 11.71], "O58": [3.15, -0.79, 8.81], "O60": [3.19, 7.35, 1.37], "O61": [5.37, 8.27, 2.36], "Ta80": [5.73, 4.86, 10.11], "Ta84": [1.37, 9.47, 5.75], "Ta90": [1.7, 8.17, 2.24], "Ta104": [3.91, 7.95, 8.17], "As105": [4.9, 7.69, 0.81]}}, {"charge": "−2", "unpaired_electrons": 0, "carriers": "on or beside the defect", "lowest_of_the_charges_tried_at_fermi_levels": "above 3.45 eV", "formation_energy_in_r2scan_ev": 11.93, "correction_included_in_hse06_ev": 0.34, "bonds_of_the_added_As": "O at 1.75, O at 1.77, O at 1.87 Å", "unpaired_electrons_tried_in_either_method": [0, 2], "starts": {"HSE06": 1, "r²SCAN": 16}, "largest_force_ev_per_angstrom": 0.017, "relaxed_positions_of_atoms_that_moved_over_0.15_angstrom": {"O5": [1.89, 8.73, 4.19], "O13": [-0.18, 3.98, 3.37], "O16": [4.57, 7.01, 6.72], "O17": [4.07, 8.99, 9.78], "O20": [4.85, 6.27, 9.27], "O22": [9.9, 9.29, 0.88], "O25": [7.79, 8.4, 3.58], "O29": [1.26, 6.26, 3.1], "O37": [1.64, 13.34, -1.02], "O39": [6.88, 8.05, 7.94], "O40": [7.24, 8.32, 10.85], "O42": [7.2, 4.16, 0.65], "O44": [4.56, 10.69, 2.91], "O49": [2.5, 8.72, 7.01], "O56": [5.78, 6.08, 11.74], "O57": [0.73, 1.12, 7.95], "O58": [3.17, -0.55, 8.66], "O60": [3.13, 7.25, 1.65], "O61": [5.39, 8.04, 2.65], "Ta80": [5.72, 4.94, 10.16], "Ta84": [1.36, 9.5, 5.79], "Ta89": [5.0, -0.77, 9.46], "Ta90": [1.65, 8.16, 2.32], "Ta92": [8.04, 7.7, 9.42], "Ta96": [1.49, -0.08, 9.14], "Ta104": [3.87, 7.95, 8.19], "As105": [4.83, 7.72, 1.0]}}]}